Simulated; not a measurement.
{"formula": "ScPd2Al", "space_group": "P6_3/mmc", "property": "electric field gradients and quadrupole couplings", "method": {"name": "r²SCAN", "program": "our DFT code", "known_error": "In our tests on 74 crystals, 83 quadrupole couplings of various elements lay typically 10% from the measured ones, and within 25% four times in five, though small ones can be far off."}, "notes": ["The gradients are for atoms at rest. Vzz is the tensor's principal value of largest size. A coupling is the size of eQVzz/h, for the isotope's tabulated quadrupole moment Q (Stone, IAEA, INDC(NDS)-0833, 2021).", "The gradient at Pd is what is left of large parts that cancel. In our repeats of gradients over 0.3 × 10²¹ V/m² that passed our other checks, our DFT code's and VASP's sizes differed by over a quarter at 3 of 36 sites of Pd and 12 of 55 of Pt."], "caution": "Some of these results are doubtful; see the notes after them.", "structure": {"cell": {"a": 4.262, "c": 8.634}, "sites": [["Sc", "2c", "1/3", "2/3", 0.25], ["Pd", "4f", "1/3", "2/3", 0.585], ["Al", "2a", 0, 0, 0]], "relaxed_in": "r²SCAN", "starting_structure": "a calculated one from the Alexandria database"}, "values": {"sites": {"Sc": {"Vzz_1e21_V_per_m2": -2.68, "asymmetry": 0.0, "isotope": "45Sc", "quadrupole_coupling_size_MHz": 14.2, "highest_NQR_line_MHz": 3.05}, "Pd": {"Vzz_1e21_V_per_m2": -4.62, "asymmetry": 0.0, "isotope": "105Pd", "quadrupole_coupling_size_MHz": 73.7, "highest_NQR_line_MHz": 22.1}, "Al": {"Vzz_1e21_V_per_m2": 3.38, "asymmetry": 0.0, "Vzz_axis": "along c", "isotope": "27Al", "quadrupole_coupling_size_MHz": 12.0, "highest_NQR_line_MHz": 3.6}}}, "ground_state": {"method": "r²SCAN", "program": "our DFT code", "energy_above_hull_meV_per_atom": 41, "magnetic_order": "none"}, "notes_on_the_results": {"notes": ["By Löwdin's projections, Al's p orbital along the axis of Vzz holds 0.69 electrons, and the two across it 0.84 each on average. These counts move charge from anions to cations, so they compare only between sites with like neighbours, and to about 0.03 electron. In our tests an imbalance of under 0.2 electron followed the gradient poorly.", "At Sc and Pd, a coarser mesh of k-points may change the gradient by up to a quarter, or by 0.04 × 10²¹ V/m² where it is small.", "The remaining notes are on the crystal's structure and ground state.", "The crystal lies 41 meV per atom above another structure of this formula, one from the Materials Project in space group Fm-3m."]}, "run_times": {"this_property": ["Our DFT code, r²SCAN single point with electric field gradients (8 atoms, 3,610 k-points): 7 s on 16 vCPUs (AMD EPYC).", "Our DFT code, r²SCAN single point with electric field gradients (8 atoms, 1,800 k-points): 18 s on 4 vCPUs (Intel Xeon).", "Our DFT code, r²SCAN single point (8 atoms, 864 k-points): 15 s on 4 vCPUs (AMD EPYC).", "Together these used 4.1 vCPU-minutes."]}}